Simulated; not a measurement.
{"formula": "CsYO2", "space_group": "P6_3/mmc", "property": "spin–orbit splittings at the band edges", "method": {"name": "r²SCAN with spin–orbit coupling", "program": "dft", "known_error": "In our tests on 11 semiconductors with no atom heavier than tellurium, r²SCAN's split-off energies were typically 5% under the measured ones (in Carrier and Wei, arXiv:cond-mat/0403409), while its gaps are usually too narrow, and its spin splittings have had only one test against measurement (Sakano et al., arXiv:1205.3005)."}, "notes": ["The bands, and so the gap, were made self-consistent with spin–orbit coupling, with no atom moved.", "The crystal has an inversion, which with time reversal keeps every level twofold, so no band's spins are split.", "The remaining notes are on the crystal's structure and ground state.", "The gap in r²SCAN is typically 20 to 30% too narrow, by our tests."], "structure": {"cell": {"a": 3.534, "c": 13.655}, "sites": [["Cs", "2c", "1/3", "2/3", 0.25], ["Y", "2a", 0, 0, 0], ["O", "4f", "1/3", "2/3", 0.5823]], "relaxed_in": "r²SCAN", "starting_structure": "a calculated one from the Materials Project"}, "values": {"r²SCAN_gap_without_the_coupling_eV": 3.35, "r²SCAN_gap_with_the_coupling_eV": 3.34, "valence_top_at": "Γ", "conduction_bottom_at": "M", "valence_spin_splitting_meV": 0, "valence_spin_splitting_coefficient_α_eV_Å": 0, "conduction_spin_splitting_meV": 0, "conduction_spin_splitting_coefficient_α_eV_Å": 0}, "ground_state": {"method": "r²SCAN", "program": "dft", "energy_above_hull_meV_per_atom": 0, "magnetic_order": "none"}, "notes_on_the_results": {"notes": ["Without the coupling, neither edge is a threefold level that lies clear of the other bands, so no split-off energy is given."]}, "run_times": {"this_property": ["r²SCAN+SOC single point with band energies (8 atoms, 98 k-points, with a search for the band edges over many further k-points): 7 s on 16 vCPUs (AMD EPYC)."]}}